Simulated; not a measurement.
{"formula": "Mg15In4Ga", "space_group": "P4/mmm", "property": "orbital make-up of the electronic states", "method": {"name": "r²SCAN, with Löwdin's projections of the states", "program": "our DFT code", "known_error": "In our tests on 61 crystals, our DFT code and VASP agreed within 0.05 eV on a centre and 1 point on a share nine times in ten, but another choice of orbitals often changes a share by 10 to 60% of itself, and typically moves a centre by 0.1 eV, or by 0.3 for an early metal's d and 0.7 for a metal's p."}, "notes": ["Our DFT code projects the states on free atoms' orbitals, made orthogonal by Löwdin's method, and our own script averages over energy, so counts and shares are approximate.", "A shell's centre is the mean energy of the middle 80% of its filled states, over all its element's atoms, and its marks are the means around their 10% and 90% points. Its count includes its share of the bonds, so a formally empty shell has one too.", "Energies are from the Fermi level, and states are counted down to −17 eV. A shell may have gaps between its marks, so its centre is a mean and needn't be a level. Weight in a distant band can pull a mark far out, and the centre too.", "Densities of states are of both spins, and are converged to about 5%, except beside narrow peaks and in dips. Those at the Fermi level are averaged over about 0.1 eV, so beside a steep edge they take in its tail.", "These states are calculated without spin–orbit coupling, which would split In 5p."], "caution": "Some of these results are doubtful; see the notes after them.", "values": {"filled_shells": {"In 5s": {"electrons_per_atom": 1.7, "centre_eV": -5.6, "lower_mark_eV": -7.7, "upper_mark_eV": -1.9}, "In 5p": {"electrons_per_atom": 3.5, "centre_eV": -2.49, "lower_mark_eV": -5.2, "upper_mark_eV": -0.5}, "Ga 4s": {"electrons_per_atom": 1.7, "centre_eV": -6.08, "lower_mark_eV": -8.0, "upper_mark_eV": -2.3}, "Ga 4p": {"electrons_per_atom": 3.5, "centre_eV": -2.43, "lower_mark_eV": -5.1, "upper_mark_eV": -0.5}}, "states_at_the_fermi_level_per_eV_per_atom": 0.4, "mean_states_per_eV_per_atom_in_ranges_from_the_fermi_level": {"−1.5 to 0 eV": 0.37, "−0.3 to 0 eV": 0.38, "0 to 0.3 eV": 0.39, "0 to 1.5 eV": 0.36}, "shares_at_the_fermi_level_percent": {"In 5p": 34, "Ga 4p": 9, "In 5s": 3, "Ga 4s": 1, "the rest": 53}, "states_at_the_fermi_level_per_eV_per_atom_of_its_element": {"In 5s": 0.063, "In 5p": 0.68, "Ga 4s": 0.058, "Ga 4p": 0.69}}, "structure": {"cell": {"a": 4.439, "c": 22.141}, "sites": [["Mg", "1a", 0, 0, 0], ["Mg", "2e", 0, 0.5, 0.5], ["Mg", "2g", 0, 0, 0.1957], ["Mg", "2g", 0, 0, 0.3986], ["Mg", "4i", 0, 0.5, 0.0941], ["Mg", "4i", 0, 0.5, 0.2972], ["In", "2h", 0.5, 0.5, 0.1961], ["In", "2h", 0.5, 0.5, 0.3985], ["Ga", "1c", 0.5, 0.5, 0]], "relaxed_in": "r²SCAN", "starting_structure": "a calculated one from the Alexandria database"}, "ground_state": {"method": "r²SCAN", "program": "our DFT code", "energy_above_hull_meV_per_atom": 12, "magnetic_order": "none"}, "notes_on_the_results": {"notes": ["Within 1.5 eV of the Fermi level the density of states, per eV and atom and averaged over about 0.1 eV, is highest (0.43) at +0.90 eV. Within 1.5 eV of the Fermi level it is lowest (0.26) at +1.35 eV.", "The rest of the states lies in shells that aren't named, such as most elements' outer s, or in no orbital, as between the atoms. At the Fermi level it is so large that the named shells are a poor description. Most metals' empty p shells aren't projected on, so their neighbours' counts and shares take in part of that weight."]}, "run_times": {"this_property": ["Our DFT code, r²SCAN single point with density of states (20 atoms, 192 k-points, 675-point k-mesh for the density of states): 21 s on 16 vCPUs (AMD EPYC)."]}}